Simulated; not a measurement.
{"material": "I4/mmm La₂BiO₂(103) on Imma BaAg₂(011)", "family": "joints between two conductors", "design": {"substrate": "BaAg2", "film": "La2BiO2", "fit": 1}, "method": "One abrupt interface between two stoichiometric slabs in vacuum, at 0 K, with the film strained to the substrate. Indices are on the axes of each space group's standard setting. Each crystal was relaxed beforehand in r²SCAN+rVV10 in VASP. The learned potential PET-MAD ranked its faces and endings, and with D3 chose the arrangement, and but for magnetic metals and some other magnets set the film's thinning and inner displacements and each slab's far face, which DFT holds as they are. r²SCAN+rVV10 in our DFT code (PAW, 480 eV, dipole correction) relaxed up to 6 Å on each side of the interface, and the same atoms of each slab alone, for up to three pairs of endings. The values are those of the pair with the highest work of separation less the cost of its two cuts, which is the potential's less what the bare slabs gain in DFT.", "check_against_measurements": {"summary": "The works were compared with published values for 30 pairs. The 6 pairs of solid elements, whose values rest on estimated surface energies, were 0.27 J/m² off (root mean square), but the 24 of a metal on a carbide, nitride or boride, mostly measured as liquid drops and then raised by 28% (the median by which the solid metals' calculated surface energies exceed their liquids' measured surface tensions), were 1.3 J/m² too high on average, and their differences hardly beat predicting none (1.15 against 1.26 J/m²). The work functions of 41 faces, nearly all of elements, were 0.31 eV off, and 0.11 eV too low on average. Works between other compounds, and the distance, are unchecked. About a fifth of the library was added after this comparison: most of its magnets, ordered alloys and semimetals, every crystal of over 24 atoms, and those with Pr, Nd or a noble gas.", "properties": {"work of separation": {"bar": "missed, with an error in a change of 1.18 J/m², against a bar of 0.45 and 1.44 for predicting no change", "least_change_taken_as_resolved": "1.45 J/m²"}, "contact potential": {"bar": "missed, with an error in a change of 0.41 eV, against a bar of 0.30 and 0.82 for predicting no change", "least_change_taken_as_resolved": "0.45 eV"}}}, "warnings": ["Nothing tests how far the two crystals would react in time, or whether this interface could be grown. Other faces, endings or oxygen contents can give very different values."], "substrate": {"formula": "BaAg2", "space_group": "Imma", "lattice_lengths_A": [4.95, 7.989, 8.359], "face": "(011)", "cells_in_the_ending": 1, "outer_planes_before_relaxing": "BaAg, Ag at 1.1 Å, Ag at 2.3 Å", "on_the_relaxed_bare_face": "each element's outermost atom lies at a depth of 0.0 Å for Ba and 0.4 Å for Ag", "bare_work_function_eV": 2.35}, "film": {"formula": "La2BiO2", "space_group": "I4/mmm", "lattice_lengths_A": [4.058, 4.058, 14.129], "face": "(103)", "cells_in_the_ending": 1, "outer_planes_before_relaxing": "O, La₂Bi at 0.8 Å, O at 1.5 Å", "on_the_relaxed_bare_face": "each element's outermost atom lies at a depth of 0.0 Å for O, 0.5 Å for Bi and 0.6 Å for La", "note": "The lattice lengths are the unstrained crystal's, and the bare levels the strained film's.", "bare_work_function_eV": 3.63}, "fit": "3 cells of La₂BiO₂(103) on 4 of BaAg₂(011), with [31-1] along [3-11], in 114.5 Å² and 108 atoms; the film is strained by +3.7% and −2.8% in the plane and −0.6% along its normal", "values": {"work_of_separation_J_per_m2": 0.92, "shortest_distance_across_A": 2.56, "contact_potential_eV": 1.28}, "standard_errors": {}, "definitions": {"work_of_separation_J_per_m2": "The energy to part the interface into two relaxed slabs, with the film still strained.", "shortest_distance_across_A": "The shortest distance between an atom of the substrate and one of the film.", "contact_potential_eV": "The film's work function less the substrate's, on the bare faces that join."}, "search": ["the learned potential PET-MAD, with D3's dispersion, relaxed 32 placings, and has a work of separation of 0.89 J/m² for this one", "BaAg₂ ends, before relaxing and in one cell of its face, in BaAg, Ag at 1.1 Å, Ag at 2.3 Å", "La₂BiO₂ ends, before relaxing and in one cell of its face, in O, La₂Bi at 0.8 Å, O at 1.5 Å"], "other_endings": [], "bonding": "shortest distance across 2.56 Å (O–Ba, the film's atom first); contacts within 1.17 times their covalent radii and 0.7 Å of both atoms' shortest: O–Ba 1.7 per nm² at 2.56–2.57 Å, Bi–Ag 2.6 per nm² at 2.86–3.17 Å, Bi–Ba 1.7 per nm² at 3.43–3.48 Å, La–Ag 5.2 per nm² at 3.52–4.05 Å, La–Ba 0.9 per nm² at 4.12 Å", "structure": {"cell_A": [[-7.424, 5.781, 0.0], [-4.95, -11.563, 0.0], [0.0, 0.0, 35.84]], "symbols": "Ba Ag Ag Ag Ag Ba Ba Ag Ag Ag Ag Ba Ba Ag Ag Ag Ag Ba Ba Ag Ag Ag Ag Ba Ba Ag Ag Ag Ag Ba Ba Ag Ag Ag Ag Ba Ba Ag Ag Ag Ag Ba Ba Ag Ag Ag Ag Ba O La Bi La O O La Bi La O O La Bi La O O La Bi La O O La Bi La O O La Bi La O O La Bi La O O La Bi La O O La Bi La O O La Bi La O O La Bi La O O La Bi La O", "substrate_atoms": 48, "positions_from_the_learned_potential_A": [[-7.42, -3.6, 6.75], [-7.42, -0.11, 7.19], [-4.95, -1.22, 7.8], [-4.95, -3.75, 9.11], [-7.42, -4.8, 10.09], [-7.43, -1.36, 10.21], [-5.1, -4.01, 12.74], [-4.96, -0.64, 12.44], [-7.43, -1.39, 13.8], [-7.48, -3.51, 15.73], [-4.85, -4.46, 16.16], [-4.64, -1.2, 15.75], [-2.47, -3.6, 6.75], [-2.47, -0.11, 7.19], [-7.42, 4.56, 7.8], [-7.42, 2.04, 9.11], [-2.47, -4.8, 10.09], [-2.48, -1.36, 10.21], [-7.23, 1.87, 12.68], [-7.4, 5.36, 12.61], [-2.42, -1.7, 13.36], [-2.42, -4.02, 14.93], [-7.34, 0.8, 15.9], [-7.74, 4.24, 16.02], [-4.95, 2.18, 6.75], [-9.9, -5.89, 7.19], [-7.42, -7.0, 7.8], [-7.42, -9.53, 9.11], [-4.95, 0.98, 10.09], [-9.9, -7.14, 10.21], [-2.58, 1.76, 12.83], [-7.45, -6.43, 12.45], [-9.92, -7.14, 13.78], [-4.85, 2.22, 15.54], [-2.46, 1.28, 16.88], [-7.18, -6.97, 15.81], [-4.95, -9.38, 6.75], [-4.95, -5.89, 7.19], [-9.89, -1.22, 7.8], [-9.9, -3.75, 9.11], [-4.95, -10.58, 10.09], [-4.95, -7.14, 10.21], [-9.79, -3.9, 12.73], [-9.87, -0.37, 12.66], [-4.9, -7.45, 13.47], [-5.12, -9.75, 15.17], [-9.97, -4.94, 15.87], [-10.09, -1.32, 16.08], [-10.83, -4.3, 29.09], [-5.36, -9.23, 28.22], [-7.41, -5.93, 27.99], [-9.17, -2.75, 28.47], [-3.74, -7.65, 27.6], [-5.5, -9.15, 25.95], [-5.91, -4.37, 25.19], [-9.34, -5.06, 25.48], [-3.88, -7.56, 25.17], [-5.89, -6.66, 24.45], [-6.22, -4.19, 22.87], [-8.27, -3.28, 22.26], [-4.3, -9.77, 22.41], [-6.3, -6.47, 22.14], [-8.37, -5.55, 21.48], [-8.69, -3.1, 19.95], [-10.85, -2.24, 19.62], [-6.85, -8.21, 19.02], [-8.92, -5.3, 19.19], [-11.01, -4.38, 18.83], [-9.18, -0.45, 29.09], [-3.71, -5.37, 28.22], [-5.76, -2.07, 27.99], [-7.52, 1.11, 28.47], [-2.09, -3.79, 27.6], [-3.85, -5.29, 25.95], [-4.26, -0.51, 25.19], [-7.69, -1.21, 25.48], [-2.23, -3.71, 25.17], [-4.24, -2.81, 24.45], [-4.6, -0.35, 22.86], [-6.66, 0.56, 22.13], [-2.66, -5.84, 22.25], [-4.56, -2.62, 22.11], [-6.63, -1.73, 21.35], [-7.1, 0.74, 19.75], [-9.11, 1.6, 18.98], [-5.48, -5.25, 18.81], [-7.17, -1.55, 19.1], [-9.26, -0.73, 18.44], [-7.53, 3.41, 29.09], [-2.06, -1.52, 28.22], [-4.11, 1.78, 27.99], [-10.82, -6.6, 28.47], [-0.44, 0.06, 27.6], [-2.2, -1.44, 25.95], [-7.56, -8.22, 25.19], [-6.04, 2.65, 25.48], [-0.58, 0.14, 25.17], [-2.59, 1.04, 24.45], [-7.91, -8.08, 22.88], [-9.97, -7.18, 22.23], [-1.01, -2.09, 22.31], [-2.97, 1.22, 22.12], [-5.03, 2.12, 21.36], [-10.41, -6.98, 19.91], [-0.12, -0.23, 19.51], [-3.5, -0.71, 18.92], [-5.48, 2.35, 19.06], [-7.55, 3.33, 18.43]], "relaxed_positions_A": [[-7.42, -3.6, 6.75], [-7.42, -0.11, 7.19], [-4.95, -1.22, 7.8], [-4.95, -3.75, 9.11], [-7.42, -4.8, 10.09], [-7.43, -1.36, 10.21], [-5.09, -3.96, 12.72], [-4.97, -0.59, 12.48], [-7.43, -1.35, 13.81], [-7.51, -3.54, 15.65], [-4.9, -4.52, 16.11], [-4.63, -1.24, 15.79], [-2.47, -3.6, 6.75], [-2.47, -0.11, 7.19], [-7.42, 4.56, 7.8], [-7.42, 2.04, 9.11], [-2.47, -4.8, 10.09], [-2.48, -1.36, 10.21], [-7.25, 1.91, 12.68], [-7.4, 5.42, 12.66], [-2.43, -1.65, 13.39], [-2.45, -4.01, 14.93], [-7.36, 0.79, 15.84], [-7.73, 4.24, 16.03], [-4.95, 2.18, 6.75], [-9.9, -5.89, 7.19], [-7.42, -7.0, 7.8], [-7.42, -9.53, 9.11], [-4.95, 0.98, 10.09], [-9.9, -7.14, 10.21], [-2.58, 1.79, 12.85], [-7.45, -6.38, 12.49], [-9.93, -7.12, 13.81], [-4.89, 2.19, 15.52], [-2.47, 1.26, 16.74], [-7.19, -7.0, 15.85], [-4.95, -9.38, 6.75], [-4.95, -5.89, 7.19], [-9.89, -1.22, 7.8], [-9.9, -3.75, 9.11], [-4.95, -10.58, 10.09], [-4.95, -7.14, 10.21], [-9.78, -3.85, 12.75], [-9.88, -0.33, 12.67], [-4.9, -7.39, 13.5], [-5.1, -9.75, 15.13], [-9.98, -4.96, 15.84], [-10.1, -1.33, 16.09], [-10.84, -4.31, 29.08], [-5.38, -9.24, 28.21], [-7.42, -5.94, 27.98], [-9.19, -2.76, 28.46], [-3.75, -7.66, 27.59], [-5.51, -9.16, 25.94], [-5.92, -4.38, 25.18], [-9.35, -5.07, 25.47], [-3.89, -7.57, 25.16], [-5.9, -6.67, 24.44], [-6.23, -4.19, 22.85], [-8.29, -3.28, 22.25], [-4.28, -9.79, 22.43], [-6.29, -6.49, 22.13], [-8.37, -5.56, 21.46], [-8.71, -3.1, 19.93], [-10.87, -2.25, 19.61], [-6.87, -8.33, 19.04], [-8.92, -5.32, 19.18], [-11.01, -4.4, 18.78], [-9.19, -0.46, 29.08], [-3.73, -5.38, 28.21], [-5.77, -2.08, 27.98], [-7.54, 1.1, 28.46], [-2.1, -3.8, 27.59], [-3.86, -5.3, 25.94], [-4.27, -0.52, 25.18], [-7.7, -1.22, 25.47], [-2.24, -3.72, 25.16], [-4.26, -2.82, 24.44], [-4.62, -0.36, 22.86], [-6.69, 0.56, 22.14], [-2.66, -5.88, 22.29], [-4.56, -2.63, 22.11], [-6.64, -1.73, 21.34], [-7.14, 0.76, 19.76], [-9.15, 1.61, 19.03], [-5.48, -5.33, 18.8], [-7.19, -1.53, 19.1], [-9.28, -0.71, 18.44], [-7.54, 3.39, 29.08], [-2.08, -1.53, 28.21], [-4.12, 1.77, 27.98], [-10.84, -6.61, 28.46], [-0.45, 0.05, 27.59], [-2.21, -1.45, 25.94], [-7.57, -8.23, 25.18], [-6.05, 2.64, 25.47], [-0.59, 0.13, 25.16], [-2.61, 1.03, 24.44], [-7.92, -8.08, 22.88], [-9.99, -7.17, 22.23], [-1.01, -2.09, 22.34], [-2.98, 1.21, 22.11], [-5.05, 2.11, 21.36], [-10.44, -6.97, 19.91], [-0.14, -0.21, 19.53], [-3.52, -0.71, 18.99], [-5.52, 2.37, 19.07], [-7.58, 3.35, 18.42]], "largest_force_eV_per_A": 0.03}, "run_times": ["structure search with the learned potential PET-MAD and D3 (108 atoms): 151 s on 16 vCPUs (AMD EPYC).", "r²SCAN+rVV10 relaxation of a slab in our DFT code, 2 runs (60 to 108 atoms): 88 to 365 s each on 16 vCPUs (AMD EPYC, Intel Xeon).", "r²SCAN+rVV10 single point of a slab in our DFT code, 2 runs (60 to 108 atoms): 99 to 381 s each on 16 vCPUs (AMD EPYC).", "r²SCAN+rVV10 relaxation of a slab in our DFT code (48 atoms): 179 s on 16 vCPUs (Intel Xeon).", "r²SCAN+rVV10 single point of a slab in our DFT code (48 atoms): 375 s on 16 vCPUs (AMD EPYC)."]}